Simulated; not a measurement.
{"formula": "RbGe3TaO9", "space_group": "P-6c2", "property": "relaxed structure and formation energy", "method": {"name": "r²SCAN", "program": "dft", "known_error": "On oxides and halides in our tests, it missed measured formation enthalpies by 0.07 eV per atom and volumes by 1% on average. Its competing phases and elements may have used any of our builds. Put on one zero, their energies agreed within 0.13 meV per atom in nine of ten, but about one magnetic run in fifty ended in another state."}, "notes": ["A learned potential took the relaxation's first steps, and DFT finished it. No distortion of lower symmetry was looked for, except any that an order of spins or orbitals brings, so the crystal may be unstable against one.", "The values with spin–orbit coupling rest on a further run, with no atom moved. All the others leave it out.", "The hull is built from a list of measured and predicted phases of these elements, in the same method. Most of those were relaxed by a learned potential and then loosely by DFT, which in a few left the potential's cell as it was.", "In our tests the cohesive energies of 22 transition metals missed by 0.4 eV per atom on average, and a compound carries its elements' errors in proportion.", "A label such as O1 counts that element's sites, in the structure's order.", "The formation energy is relative to bcc Rb, diamond Ge, bcc Ta and O₂ molecules.", "Our list of phases has no other structure of this formula, so none was compared.", "In a wide-gap oxide of Ti, V, Nb, Ta, Mo or W, the gap in r²SCAN is typically 0 to 15% below the measured edge of absorption, by our tests."], "values": {"formation_energy_eV_per_atom": -2.213, "energy_above_hull_meV_per_atom": 7, "cohesive_energy_eV_per_atom": 5.49, "band_gap_eV": 4.35, "gap_is_direct": false, "least_direct_gap_eV": 4.48, "density_g_per_cm3": 4.73, "volume_Å3_per_atom": 15.77, "magnetic_order": "none", "formation_energy_with_spin_orbit_eV_per_atom": -2.212, "band_gap_with_spin_orbit_eV": 4.35, "least_direct_gap_with_spin_orbit_eV": 4.47, "dimensions_of_bonding": 3, "is_polar": false, "nearest_neighbours_Å": {"Ge–O": 1.73, "Ta–O": 1.97, "Rb–O": 3.0}, "neighbours": {"Rb": "12 O (6 at 3.00 and 6 at 3.58 Å)", "Ge": "4 O (2 at 1.73 and 2 at 1.76 Å) [GeO₄ tetrahedron]", "Ta": "6 O at 1.97 Å [TaO₆ octahedron]", "O1": "2 Ge at 1.76 Å (129° apart) and 2 Rb at 3.58 Å", "O2": "1 Ge at 1.73 Å, 1 Ta at 1.97 Å (Ge–O–Ta 139°) and 1 Rb at 3.00 Å"}, "shortest_distances_of_other_pairs_Å": {"Ge–Ge": 3.18, "Ge–Ta": 3.47, "Rb–Ge": 3.99}, "lowest_mixture_of_other_formulas": [{"formula": "RbGeTaO5", "space_group": "Pna2_1", "share_of_atoms": 0.571, "formation_energy_eV_per_atom": -2.521, "structure_is_by_analogy": true}, {"formula": "GeO2", "space_group": "P4_2/mnm", "share_of_atoms": 0.429, "formation_energy_eV_per_atom": -1.818, "structure_is_from": "the Materials Project"}], "energy_above_that_mixture_meV_per_atom": 7}, "measured": ["Measured at an unlisted temperature: a = 7.041 Å and c = 10.116 Å (Choisnet et al., Journal of Solid State Chemistry, 1972; COD 1001075). The relaxed volume is 1.6% larger. In the measured cell, the relaxed fractional coordinates put every atom within 0.09 Å of its measured place.", "Measured: volume 15.51 Å³/atom (diffraction)."], "structure": {"cell": {"a": 7.071, "c": 10.194}, "sites": [["Rb", "2a", 0, 0, 0], ["Ge", "6k", 0.4539, 0.0441, 0.25], ["Ta", "2c", "1/3", "2/3", 0], ["O", "6k", 0.4031, 0.2641, 0.25], ["O", "12l", 0.1059, 0.4355, 0.1104]], "relaxed_in": "r²SCAN", "before_relaxation": {"source": "a measured one from the Crystallography Open Database", "space_group": "P-6c2", "cell": {"a": 7.041, "c": 10.116}, "sites": [["Rb", "2a", 0, 0, 0], ["Ge", "6k", 0.4487, 0.0443, 0.25], ["Ta", "2c", "1/3", "2/3", 0], ["O", "6k", 0.4137, 0.2733, 0.25], ["O", "12l", 0.1167, 0.4383, 0.115]]}}, "notes_on_the_results": {"notes": ["Through its 4 O, Ge shares corners with 2 Ge (Ge–O–Ge 129°) and 2 Ta. Through its 6 O, Ta shares corners with 6 Ge. That count leaves out Rb.", "The relaxed crystal is itself among the listed phases, one from the Materials Project, and the Materials Project or the COD lists a sample in its space group.", "No moments survive from a start with parallel spins.", "The band gap is indirect, from M to Γ. The least direct gap lies at Γ."]}, "run_times": {"relaxation_and_ground_state": ["r²SCAN single point, 3 runs (28 atoms): from 17 s (18 k-points) to 43 s (48 k-points, spin-polarised) on 4 vCPUs (AMD EPYC), summing to 99 s.", "r²SCAN relaxation (28 atoms, 48 k-points, 4 steps): 16 s on 16 vCPUs (AMD EPYC).", "r²SCAN single point with band energies (28 atoms, 48 k-points, bands at 22 k-points): 17 s on 16 vCPUs (AMD EPYC).", "r²SCAN single point with band energies (28 atoms, 48 k-points, bands at 8 k-points): 29 s on 4 vCPUs (AMD EPYC).", "r²SCAN+SOC single point with band energies (28 atoms, 18 k-points, bands at 8 k-points): 25 s on 16 vCPUs (AMD EPYC).", "Together these used 24 vCPU-minutes."]}}